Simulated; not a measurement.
{"formula": "Ta2Nb2Ru", "space_group": "I4/mmm", "property": "optical response and colour of a metal", "method": {"name": "r²SCAN", "program": "dft", "known_error": "In our tests on 21 metals, its reflectance near 633 nm missed the measured one by 4 percentage points in the median, but by 19 to 28 in copper, TiN and AuAl₂, and in an earlier test by 38 in VN."}, "notes": ["The spectrum is that of independent particles, without local fields or spin–orbit coupling. The free electrons' damping isn't calculated, but taken as 0.1 eV. The transitions between bands are smeared by 0.1 eV, and their lifetimes, which would smooth peaks and dips, are left out.", "A reflectance is a flat surface's at normal incidence, and the colour is that of its mirror reflection in daylight. They and ε are means over polarisations. The film is free-standing and has that mean ε, and the sunlight is AM1.5G. The sphere is far smaller than the wavelength, and a value for a range is a mean over photon energy.", "The lowest plasmon is taken as the first energy at which ε₁ rises through zero with an ε₂ under 2, or under 5 if that zero is sharp. The strongest peak of energy loss can lie far higher. Over 8 eV ε₁ often grazes zero, so the plasmon can be many eV wide, and another zero could have counted. Its energy hasn't been tested against measurement."], "values": {"unscreened_plasma_energy_of_free_electrons_eV": 5.65, "least_unscreened_plasma_energy_over_polarisations_eV": 3.94, "polarisation_of_plasmon_and_onset": "across c", "lowest_plasmon_eV": 22.35, "interband_onset_eV": null, "reflectance_percent": {"450 nm": 56, "550 nm": 62, "633 nm": 64, "650 nm": 65}, "permittivity_at_633_nm": {"ε1": -7.0, "ε2": 30}, "interband_ε2": {"0.5 eV": 65, "0.75 eV": 58, "1 eV": 51, "1.25 eV": 47, "1.5 eV": 42, "2 eV": 29, "3 eV": 18, "5 eV": 17}, "plasmonic_quality_−ε1/ε2_at_633_nm": 0.23, "colour_CIELAB": {"L*": 83, "a*": 1, "b*": 5, "C*": 5}, "sunlight_absorbed_by_an_opaque_piece_percent": 34, "daylight_through_a_10_nm_film_percent": 16, "width_of_hyperbolic_range_eV": 0.0, "absorption_of_a_small_sphere_in_water_um2_per_um3": {"400 to 700 nm": 12, "700 to 1350 nm": 3.3}, "mean_interband_ε2_from_800_to_2500_nm": 52}, "structure": {"cell": {"a": 3.216, "c": 16.413}, "sites": [["Ta", "4e", 0, 0, 0.4036], ["Nb", "4e", 0, 0, 0.2004], ["Ru", "2a", 0, 0, 0]], "relaxed_in": "r²SCAN", "starting_structure": "a calculated one from the Alexandria database"}, "ground_state": {"method": "r²SCAN", "program": "dft", "energy_above_hull_meV_per_atom": 0, "magnetic_order": "none"}, "notes_on_the_results": {"notes": ["The free electrons' plasma energy is 5.65 eV (6.3 across c and 3.9 along c). The plasmon is given for light polarised across c, where the crystal conducts best. That polarisation's ε₁ first rises through zero at 4.14 eV, but with an ε₂ of 15 that is too damped to count as a plasmon. The lowest zero that is sharp, or has little loss, is the plasmon at 22.35 eV.", "For light polarised across c, the ε₂ of the transitions between bands is already over 1 at 0.3 eV, the lowest energy that is looked at, so no onset is given. A clear window, in which it stays under 1 just above the plasmon, is looked for only where the plasmon lies under 5 eV.", "The absorption of a small sphere of it in water has no strong, clear peak between 0.5 and 5 eV, but rises to 31 μm² per μm³ by 5 eV. The sphere's plasmon needs ε₁ near −3.5 and a small ε₂.", "From 2.91 eV to 3.55 eV, ε₁ is negative for one polarisation and positive for another, and that is the widest of several such stretches. But to count as hyperbolic it has to be larger in size than ε₂ in both, and no such range is 0.05 eV wide. Within that stretch it comes nearest at 3.12 eV, where ε is −2.8 + 18i across c and 2.7 + 17i along c."]}, "run_times": {"this_property": ["r²SCAN single point with independent-particle optics (5 atoms, 675 k-points, 51 empty bands, k·p interpolation between the k-points): 4.9 min on 4 vCPUs (AMD EPYC)."]}}